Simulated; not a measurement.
{"formula": "Y2SbP", "space_group": "R-3m", "property": "Bader charges", "method": {"name": "r²SCAN+rVV10, with Bader's analysis of the density", "program": "our DFT code", "known_error": "In our tests on over 100 crystals, our DFT code's and VASP's mean charges of an element differed by 0.01 e in the median, and by about 0.3 e at most, in perchlorates, where our DFT code's match a calculation with all the electrons."}, "notes": ["A Bader charge is not an oxidation state: in a salt it's usually smaller, and in an alloy it also counts how the atoms share the space.", "Our own script averages the atoms' charges, and gives any maximum of the density on a bond between two like atoms of a non-metal or metalloid to those atoms.", "Electrons between the atoms, as in an electride, count as an atom's unless the density has a maximum there.", "The values leave out spin–orbit coupling."], "values": {"mean_charges_e": {"Y": 1.79, "Sb": -1.66, "P": -1.91}, "mean_basin_volumes_Å3": {"Y": 15.9, "Sb": 39.5, "P": 32.4}}, "structure": {"cell": {"a": 4.158, "c": 20.777}, "sites": [["Y", "6c", 0, 0, 0.2422], ["Sb", "3a", 0, 0, 0], ["P", "3b", 0, 0, 0.5]], "relaxed_in": "r²SCAN+rVV10", "starting_structure": "a calculated one from the Alexandria database"}, "ground_state": {"method": "r²SCAN+rVV10", "program": "our DFT code", "energy_above_hull_meV_per_atom": 38, "magnetic_order": "none"}, "run_times": {"this_property": ["Our DFT code, r²SCAN+rVV10 single point with Bader charges (4 atoms, 2,048 k-points): 18 s on 4 vCPUs (AMD EPYC)."]}}